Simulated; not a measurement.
{"formula": "ICl", "space_group": "P2_1/c", "property": "relaxed structure and ground state", "method": {"name": "r²SCANh", "program": "dft", "in_general": "The crystal is relaxed with density functional theory in a plane-wave PAW code, using r²SCANh, a hybrid of r²SCAN with a tenth of exact exchange, with spin. DFT starts from a learned potential's guess (PET-MAD or PET-OMat) where that lies near the starting structure, and from the starting structure too where the guess goes far. A few collinear magnetic orders are tried wherever a moment survives, and the relaxation keeps the starting symmetry unless such an order lowers it. All this is at 0 K, for perfectly ordered crystals, without zero-point energy, spin–orbit coupling, a Hubbard U or long-range dispersion forces. Here r²SCAN relaxes each crystal first and searches its magnetic orders. r²SCANh then relaxes it again on a coarser k-mesh, and its energy is corrected to the usual mesh by the change that r²SCAN shows between the two. That leaves an error of about 2 meV per atom in an insulator, and up to 20 in a metal. Where both functionals give a crystal no moments and a gap of over 0.15 eV, and r²SCAN shows that the coarser mesh displaces its structure, that is corrected in the same way."}, "values": {"volume_Å3_per_atom": 37.34, "density_g_per_cm3": 3.61, "formation_energy_eV_per_atom": -0.187, "band_gap_eV": 2.72, "least_direct_gap_eV": 2.83, "magnetic_order": "none"}, "structure": {"cell": {"a": 12.592, "b": 4.433, "c": 11.789, "beta": 114.79}, "sites": [["I", "4e", 0.1818, 0.1424, 0.107], ["I", "4e", 0.2864, 0.5868, 0.8621], ["Cl", "4e", 0.0934, 0.1579, 0.3844], ["Cl", "4e", 0.4516, 0.7072, 0.3408]], "relaxed_in": "r²SCANh", "starting_structure": "a measured one from the Crystallography Open Database", "before_relaxation": {"space_group": "P2_1/c", "cell": {"a": 12.357, "b": 4.38, "c": 11.9, "beta": 117.45}, "sites": [["I", "4e", 0.179, 0.134, 0.091], ["I", "4e", 0.297, 0.632, 0.861], ["Cl", "4e", 0.084, 0.152, 0.378], ["Cl", "4e", 0.462, 0.642, 0.342]]}}, "measured": ["Measured at an unlisted temperature: a = 12.357 Å, b = 4.380 Å, c = 11.900 Å and β = 117.45° (Wyckoff, Crystal Structures, volume 1, 1963; COD 9008992). The relaxed volume is 4.5% larger. In the measured cell, the relaxed fractional coordinates put the farthest atom 0.31 Å from its measured place."], "notes_on_the_results": {"notes": ["Relaxed ICl: space group P2_1/c, 16 atoms in the primitive cell, 37.34 Å³ per atom, 3.61 g/cm³", "Neighbours: I1 has 1 Cl at 2.54 Å and 1 I at 2.91 Å (Cl–I–I 179°). I2 has 2 Cl at 2.38 and 2.77 Å and 1 I at 2.91 Å. Cl1 has 2 I at 2.54 and 2.77 Å (102° apart). Cl2 has 1 I at 2.38 Å.", "The strongest bonds, judged by their lengths, form chains, and the shortest contact between those is Cl–Cl at 3.63 Å.", "DFT ends in this structure both from the starting structure and from a learned potential's guess. Those two relaxations were in r²SCAN, from whose result r²SCANh went on.", "Formation energy: −0.187 eV per atom, from solid I₂ (space group Cmce) and Cl₂ molecules.", "Magnetism: no moments.", "r²SCAN had relaxed the crystal to 37.33 Å³ per atom.", "Band gap (r²SCANh): 2.72 eV, indirect, from the zone-boundary point k = (0.5, 0, 0) to a point near k = (0.42, 0, −0.54). At their nearest, the two edges' k-points lie 0.26 Å⁻¹ apart. The least direct gap is 2.83 eV, at a point near k = (0.56, 0, −0.31). On this structure r²SCAN's gap is 2.06 eV, and its least direct gap is 2.17 eV. Here k is in the reciprocal axes of the conventional cell."]}, "run_times": {"this_calculation": ["r²SCAN single point, 3 runs (16 atoms): from 6 s (15 k-points) to 17 s (24 k-points, spin-polarised) on 4 vCPUs (AMD EPYC), summing to 38 s.", "r²SCAN single point (16 atoms, 72 k-points): 7 s on 16 vCPUs (AMD EPYC).", "r²SCAN relaxation, 4 runs (16 atoms): from 8 s (15 k-points, 6 steps) to 20 s (18 k-points, 12 steps) on 16 vCPUs (AMD EPYC), summing to 56 s.", "r²SCANh relaxation (16 atoms, 15 k-points, 7 steps): 77 s on 16 vCPUs (AMD EPYC).", "r²SCAN single point with band energies, 3 runs (16 atoms, 18 k-points): from 11 s (bands at 23 k-points) to 16 s (bands at 62 k-points) on 16 vCPUs (AMD EPYC), summing to 38 s.", "r²SCANh single point with band energies (16 atoms, 18 k-points, bands at 4 k-points): 29 s on 32 vCPUs (AMD EPYC).", "Together these used 65 vCPU-minutes."]}}